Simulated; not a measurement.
{"formula": "Ca3Zr2O7", "space_group": "Cmcm", "property": "Raman spectrum", "method": {"name": "harmonic modes at Γ, from force constants, Born charges and Raman tensors by perturbation theory in r²SCAN, with Placzek's formula for a powder's areas at 532 nm and 300 K, off resonance", "program": "The DFT code, with our own scripts for the modes, their symmetries and their areas", "known_error": "In our tests on 40 insulators, half of 110 measured Raman lines were met within 1.4%, and nine in ten within 7%; none of those crystals had an imaginary mode at Γ."}, "notes": ["Strongest means of largest area. Widths aren't calculated, and a narrow line may stand taller.", "A mode whose frequency is imaginary or zero has no Raman strength.", "Only a few kinds of bond are examined in naming a mode's motion, so it may also stretch others.", "A negative frequency is an imaginary one.", "The remaining notes are on the crystal's structure and ground state.", "The gap in r²SCAN is typically 20 to 30% too narrow, by our tests."], "caution": "Some of these results are doubtful; see the notes after them.", "structure": {"cell": {"a": 19.847, "b": 5.753, "c": 5.738}, "sites": [["Ca", "4c", 0, 0.2217, 0.25], ["Ca", "8g", 0.1923, 0.2435, 0.25], ["Zr", "8g", 0.1014, 0.745, 0.25], ["O", "4c", 0, 0.6296, 0.25], ["O", "8e", 0.0763, 0, 0], ["O", "8e", 0.3726, 0, 0], ["O", "8g", 0.2008, 0.8529, 0.25]], "relaxed_in": "r²SCAN", "starting_structure": "a calculated one from the Materials Project"}, "values": {"lines_allowed_by_symmetry": 36, "strongest_line_cm-1": null, "strongest_line_percent_of_area": null, "strongest_line_efficiency_1e-9_per_cm_per_sr": null, "total_efficiency_1e-9_per_cm_per_sr": null, "lines": [{"frequency_cm-1": -126, "symmetry": "B2g", "area_percent_of_strongest": null, "kinetic_energy_and_motion": "O 62%, Ca 38%"}, {"frequency_cm-1": -49, "symmetry": "B3g", "area_percent_of_strongest": null, "kinetic_energy_and_motion": "Ca 58%, O 39%"}, {"frequency_cm-1": 95, "symmetry": "B3g", "area_percent_of_strongest": null, "kinetic_energy_and_motion": "Ca 69%, O 28%"}, {"frequency_cm-1": 97, "symmetry": "B1g", "area_percent_of_strongest": null, "kinetic_energy_and_motion": "Zr 58%, O 27%, Ca 16%"}, {"frequency_cm-1": 101, "symmetry": "B2g", "area_percent_of_strongest": null, "kinetic_energy_and_motion": "Zr 60%, O 31%"}, {"frequency_cm-1": 144, "symmetry": "Ag", "area_percent_of_strongest": null, "kinetic_energy_and_motion": "Ca 58%, Zr 31%"}, {"frequency_cm-1": 146, "symmetry": "B2g", "area_percent_of_strongest": null, "kinetic_energy_and_motion": "O 93%"}, {"frequency_cm-1": 154, "symmetry": "B1g", "area_percent_of_strongest": null, "kinetic_energy_and_motion": "Zr 60%, Ca 33%"}, {"frequency_cm-1": 181, "symmetry": "B1g", "area_percent_of_strongest": null, "kinetic_energy_and_motion": "Ca 65%, Zr 31%"}, {"frequency_cm-1": 182, "symmetry": "Ag", "area_percent_of_strongest": null, "kinetic_energy_and_motion": "Ca 59%, O 23%, Zr 18%"}, {"frequency_cm-1": 190, "symmetry": "B3g", "area_percent_of_strongest": null, "kinetic_energy_and_motion": "O 63%, Zr 23%"}, {"frequency_cm-1": 191, "symmetry": "Ag", "area_percent_of_strongest": null, "kinetic_energy_and_motion": "Zr 55%, O 32%"}, {"frequency_cm-1": 225, "symmetry": "B1g", "area_percent_of_strongest": null, "kinetic_energy_and_motion": "Ca 60%, O 21%, Zr 18%"}, {"frequency_cm-1": 229, "symmetry": "B2g", "area_percent_of_strongest": null, "kinetic_energy_and_motion": "O 52%, Ca 45%"}, {"frequency_cm-1": 237, "symmetry": "B2g", "area_percent_of_strongest": null, "kinetic_energy_and_motion": "O 65%, Zr 30%"}, {"frequency_cm-1": 240, "symmetry": "B3g", "area_percent_of_strongest": null, "kinetic_energy_and_motion": "O 53%, Ca 28%, Zr 19%"}, {"frequency_cm-1": 242, "symmetry": "B1g", "area_percent_of_strongest": null, "kinetic_energy_and_motion": "Ca 73%, O 20%"}, {"frequency_cm-1": 262, "symmetry": "Ag", "area_percent_of_strongest": null, "kinetic_energy_and_motion": "Ca 84%, O 15%"}, {"frequency_cm-1": 278, "symmetry": "B1g", "area_percent_of_strongest": null, "kinetic_energy_and_motion": "O 41%, Ca 38%, Zr 21%"}, {"frequency_cm-1": 312, "symmetry": "B3g", "area_percent_of_strongest": null, "kinetic_energy_and_motion": "O 91%"}, {"frequency_cm-1": 316, "symmetry": "Ag", "area_percent_of_strongest": null, "kinetic_energy_and_motion": "O 50%, Ca 40%"}, {"frequency_cm-1": 345, "symmetry": "Ag", "area_percent_of_strongest": null, "kinetic_energy_and_motion": "O 42%, Ca 34%, Zr 24%"}, {"frequency_cm-1": 378, "symmetry": "B1g", "area_percent_of_strongest": null, "kinetic_energy_and_motion": "O 91%"}, {"frequency_cm-1": 387, "symmetry": "B3g", "area_percent_of_strongest": null, "kinetic_energy_and_motion": "Zr 47%, O 32%, Ca 21%"}, {"frequency_cm-1": 391, "symmetry": "B3g", "area_percent_of_strongest": null, "kinetic_energy_and_motion": "O 94%"}, {"frequency_cm-1": 404, "symmetry": "Ag", "area_percent_of_strongest": null, "kinetic_energy_and_motion": "O 68%, Zr 26%"}, {"frequency_cm-1": 426, "symmetry": "B1g", "area_percent_of_strongest": null, "kinetic_energy_and_motion": "O 98%"}, {"frequency_cm-1": 431, "symmetry": "Ag", "area_percent_of_strongest": null, "kinetic_energy_and_motion": "O 94%"}, {"frequency_cm-1": 458, "symmetry": "Ag", "area_percent_of_strongest": null, "kinetic_energy_and_motion": "O 77%, Zr 21%"}, {"frequency_cm-1": 470, "symmetry": "B1g", "area_percent_of_strongest": null, "kinetic_energy_and_motion": "O 95%; stretches Zr–O"}, {"frequency_cm-1": 496, "symmetry": "B2g", "area_percent_of_strongest": null, "kinetic_energy_and_motion": "O 98%; stretches Zr–O"}, {"frequency_cm-1": 531, "symmetry": "B1g", "area_percent_of_strongest": null, "kinetic_energy_and_motion": "O 98%; stretches Zr–O"}, {"frequency_cm-1": 549, "symmetry": "B1g", "area_percent_of_strongest": null, "kinetic_energy_and_motion": "O 98%; stretches Zr–O"}, {"frequency_cm-1": 579, "symmetry": "B2g", "area_percent_of_strongest": null, "kinetic_energy_and_motion": "O 100%; stretches Zr–O"}, {"frequency_cm-1": 623, "symmetry": "Ag", "area_percent_of_strongest": null, "kinetic_energy_and_motion": "O 88%; stretches Zr–O"}, {"frequency_cm-1": 787, "symmetry": "B1g", "area_percent_of_strongest": null, "kinetic_energy_and_motion": "O 100%; stretches Zr–O"}], "optical_modes_by_where_symmetry_allows_them": {"Raman": "10Ag + 12B1g + 7B2g + 7B3g", "infrared": "8B1u + 11B2u + 9B3u", "neither Raman nor infrared": "5Au"}, "mean_electronic_permittivity": 3.99}, "ground_state": {"method": "r²SCAN", "program": "dft", "energy_above_hull_meV_per_atom": 61, "magnetic_order": "none"}, "notes_on_the_results": {"notes": ["By the unsettled areas, the line of largest area above 50 cm⁻¹, at 431 cm⁻¹ and of symmetry Ag, has an efficiency of 45.3 × 10⁻⁹ per cm and steradian, and 15% of the area of all the lines above 50 cm⁻¹. Together, they have 310 × 10⁻⁹ per cm and steradian.", "The line at 623 cm⁻¹ is 93% as strong as the strongest, so a small error could make them change places.", "No strongest line or area counts as a value, since the structure is unstable as calculated.", "In the vibration at 431 cm⁻¹, with the largest move of an atom taken as 0.1 Å, the first-order changes of length include −0.01 to +0.04 Å for Zr–O (2.07 to 2.12 Å long, and changing most at 2.12) and −0.09 to +0.03 Å for Ca–O (2.21 to 2.45 Å long, and changing most at 2.35).", "For the three strongest lines by the unsettled areas, the sites with at least 15% of the kinetic energy are: O1 (39%), O4 (22%) and O3 (18%) in the Ag line at 431 cm⁻¹; O4 (81%) in the Ag line at 623 cm⁻¹; O2 (46%), O4 (25%) and O3 (22%) in the B2g line at 146 cm⁻¹. An element's sites are numbered in the structure's order.", "An imaginary frequency means that in r²SCAN the crystal would distort along that vibration. Moving the atoms along the vibration at 143i cm⁻¹ would lower the space group to Cmc2_1.", "An imaginary mode, B1u at 143i cm⁻¹, isn't Raman-active, and so isn't among the lines.", "Its harmonic spectrum, by frozen waves, has a mode of 143i cm⁻¹ at Γ, so the crystal may distort at 0 K, and all of this is for the undistorted structure.", "The remaining notes are on the crystal's structure and ground state.", "Another structure of this formula, one built by analogy in space group Cmc2_1, lies 37 meV per atom below the crystal."]}, "run_times": {"this_property": ["r²SCAN DFPT Γ-point phonons, permittivity and Born charges with their ground state (24 atoms, 32 k-points, further k-points of its own for the field's response): 56 s on 16 vCPUs (AMD EPYC).", "r²SCAN DFPT Raman tensors and χ⁽²⁾ with their ground state (24 atoms, 3×3×3 k-mesh, 4×4×4 k-mesh for the density and further k-points of its own for the field's response): 71 s on 16 vCPUs (AMD EPYC).", "Together these used 34 vCPU-minutes."]}}